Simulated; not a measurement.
{"property": "how strain changes a hop's barrier", "host": "β-Ga2O3", "formula": "Ga2O3", "defect": "an interstitial B", "symbol": "B_i", "method": "Plane-wave PAW DFT, in a supercell of 170 sites with one k-point away from Γ, Gaussian smearing of 0.01 eV and no symmetry, at 0 K and without vibrations, dispersion or spin–orbit coupling. The starts are the lowest form and the highest saddle of the lowest path for long-range travel that a search with elastic bands had found in r²SCAN, without strain and with an older build. r²SCAN relaxed the atoms to 0.005 eV/Å without strain, and to 0.01 at each strain of the series. The saddle, to twice those forces, came from a minimum-mode search that tested its curvature and order once but not its ends, and was mostly followed by relaxations across that mode and our own Newton steps along it. HSE06 and PBEsol each moved the atoms again, without strain. Each method has its own lattice and elastic constants, and its cutoff's middle is 570 eV in r²SCAN, 510 eV in HSE06 and 510 eV in PBEsol. Each relaxed cell was searched for lower electronic states. A strained one starts from the unstrained structure and magnetic order, so another form may come lower under strain. Dipoles come from the stress less the perfect supercell's, averaged over the defect's own symmetry. Charged formation energies have Kumagai and Oba's correction, with r²SCAN's static permittivity and its slope in the strain. Their dipoles take the band edge's own slope, in place of the program's estimated offset. A barrier is a plain difference of energies.", "known_error": "This kind missed its check against measurements. The main methods missed five measured migration volumes, all small, by 93% of their mean size on average. Only one was in a host with a gap, germanium, where r²SCAN has the right sign but over twice the size. No saddle's anisotropy was checked. A migration volume can depend on the supercell's size, mostly in oxides and Ge. In r²SCAN a larger supercell changed 13 of 77 migration volumes by over 10% and 0.5 Å³, with a median of 19% among those. Ten of them were among the 32 in oxides, and two among the five in Ge.", "definitions": "Strain and stress are positive in tension. The conventional cell's a lies along x and its b in the plane of x and y, and tensors are listed as xx, yy, zz, yz, xz and xy. The elastic dipole is minus the formation energy's slope in the strain, with the atoms' chemical potentials fixed. The relaxation volume is that energy's slope in the pressure, where 1 Å³ is 6.24 meV/GPa. It's the crystal's change of volume at a fixed number of sites. An atom's listed neighbours are only its nearest, and may leave out bonds that are over about a tenth longer. A charged defect's values depend on where its electrons go, and have the Fermi level tied to the valence band's top unless they name the conduction band. Where a strain splits either edge, dipoles and slopes take its mean. The barrier is the saddle's energy over the lowest form's, which needn't lie beside it, and leaves out the defect's formation. The migration dipole is the saddle's less the mean over the lowest form's orientations, and a positive migration volume means that pressure raises the barrier. Under biaxial strain the crystal is a film on the named plane with a free face, and under uniaxial stress a bar along the named direction with free sides, both by linear elasticity.", "notes": ["Another form lay within 0.15 eV of the lowest, and could fall below it under strain.", "This charge needn't be the stable one at a given Fermi level.", "Without strain, one such path runs only along one line, or any equivalent one, and the search found none as low that spreads further."], "host_crystal": {"space_group": "C2/m", "a_b_c_Å": {"r²SCAN": [12.256, 3.04, 5.809], "HSE06": [12.279, 3.042, 5.808], "PBEsol": [12.279, 3.047, 5.81]}, "β_in_r²SCAN_degrees": 103.8, "volume_per_atom_Å3": {"r²SCAN": 10.51, "HSE06": 10.53, "PBEsol": 10.56}, "bulk_modulus_GPa": {"r²SCAN": 181, "HSE06": 181, "PBEsol": 168}, "elastic_constants_in_r²SCAN_GPa": {"C11": 243, "C12": 126, "C13": 138, "C15": -20, "C22": 355, "C23": 84, "C25": 13, "C33": 355, "C35": 9, "C44": 55, "C46": 19, "C55": 74, "C66": 99}, "band_gap_eV": {"r²SCAN": 3.02, "HSE06": 4.19, "PBEsol": 2.23}, "gap_under_pressure_meV_per_GPa": {"r²SCAN": 45.0, "HSE06": 46.3, "PBEsol": 45.6}}, "lowest_form": {"charge": 3, "net_spin_μB": 0, "structure_in_r²SCAN": {"point_group_within_0.1_Å": "m", "in_words": "One B lies between the sites, with 3 O at 1.38 to 1.39 Å. The host's other largest moves are O by 0.50 Å, O by 0.49 Å and Ga by 0.33 Å.", "nearest_atoms_Å": ["B 0.00 0.00 0.00", "O -1.29 0.00 0.49", "O 0.70 1.17 -0.26", "O 0.70 -1.17 -0.26", "Ga -2.12 -0.01 -1.33"]}, "Bader_charges_and_volumes_in_r²SCAN": "B +2.41 e and 1.3 Å³; the perfect host's Ga +1.99 e and 7.7 Å³; the perfect host's O -1.33 e and 12.4 Å³", "elastic_dipole_eV": {"r²SCAN": [4.9, 12.7, 13.3, 0.0, 3.8, 0.0], "HSE06": [5.4, 13.6, 13.9, 0.0, 4.1, 0.0], "PBEsol": [4.4, 11.5, 12.2, 0.0, 3.3, 0.0]}, "relaxation_volume_Å3": {"r²SCAN": 8.4, "HSE06": 9.0, "PBEsol": 8.2}, "relaxation_volume_with_the_Fermi_level_at_the_conduction_band_Å3": {"r²SCAN": 30.0, "HSE06": 31.2, "PBEsol": 30.1}}, "saddle": {"charge": 3, "net_spin_μB": 0, "structure_in_r²SCAN": {"point_group_within_0.1_Å": "1", "in_words": "One B lies between the sites, with 3 O at 1.39 to 1.46 Å. The host's other largest moves are O by 0.85 Å, O by 0.59 Å, Ga by 0.51 Å and O by 0.34 Å.", "nearest_atoms_Å": ["B 0.00 0.00 0.00", "O -1.34 0.37 -0.09", "O 0.27 -0.44 1.35", "O 0.85 -0.79 -0.88", "O 0.77 1.66 -0.75", "Ga 2.00 -0.93 0.69"]}, "Bader_charges_and_volumes_in_r²SCAN": "B +2.36 e and 1.5 Å³", "elastic_dipole_eV": {"r²SCAN": [8.7, 14.7, 7.3, 0.8, 5.9, 0.7], "HSE06": [9.0, 15.4, 8.0, 0.9, 6.2, 0.7], "PBEsol": [7.7, 13.4, 6.8, 0.7, 5.5, 0.6]}, "relaxation_volume_Å3": {"r²SCAN": 9.1, "HSE06": 9.5, "PBEsol": 8.9}, "relaxation_volume_with_the_Fermi_level_at_the_conduction_band_Å3": {"r²SCAN": 30.7, "HSE06": 31.8, "PBEsol": 30.8}}, "hop": {"largest_moves_between_its_ends": "O by (0.4, 0.7, -0.6) Å and B by (0.1, -0.9, 0.1) Å", "barrier_eV": {"r²SCAN": 1.21, "HSE06": 1.2, "PBEsol": 1.04}, "migration_dipole_eV": {"r²SCAN": [3.9, 2.1, -5.9, 0.8, 2.1, 0.7], "HSE06": [3.8, 1.9, -5.8, 0.9, 2.1, 0.7], "PBEsol": [3.4, 1.9, -5.4, 0.7, 2.1, 0.6]}, "migration_volume_Å3": {"r²SCAN": 0.7, "HSE06": 0.6, "PBEsol": 0.8}, "slopes_of_the_barrier": {"meV_per_%_of_biaxial_strain": {"(0 0 1)": {"r²SCAN": -100, "HSE06": -95, "PBEsol": -91}}, "meV_per_%_of_strain_under_uniaxial_stress": {"[1 0 0]": {"r²SCAN": -59, "HSE06": -57, "PBEsol": -54}}}, "classical_rates_with_an_assumed_prefactor_of_1e13_per_s": {"at_400_°C": {"log10_of_hops_per_s": {"r²SCAN": 3.9, "HSE06": 4.0, "PBEsol": 5.2}, "factor_at_1_GPa_of_pressure": {"r²SCAN": 0.92, "HSE06": 0.94, "PBEsol": 0.92}, "range_of_the_methods_in_decades": 1.3}, "at_1000_°C": {"log10_of_hops_per_s": {"r²SCAN": 8.2, "HSE06": 8.2, "PBEsol": 8.9}, "factor_at_1_GPa_of_pressure": {"r²SCAN": 0.96, "HSE06": 0.97, "PBEsol": 0.96}, "range_of_the_methods_in_decades": 0.7}}}, "agreement_of_the_methods": "Each of the defect's volumes and slopes has 3 methods. Of the 7 that aren't close to zero, they agree on every sign, and their range is a median 9% of the largest size.", "series_in_r²SCAN": {"hydrostatic_pressure": {"volume_change_%": [-1.5, 0.0, 1.5], "pressure_GPa": [2.8, 0.0, -2.63], "lowest_form": {"mean_distance_from_B_to_its_3_nearest_O_Å": [1.386, 1.387, 1.388]}, "saddle": {"mean_distance_from_B_to_its_3_nearest_O_Å": [1.43, 1.43, 1.43]}, "barrier_eV": [1.227, 1.214, 1.201]}, "biaxial_strain_on_(0 0 1)": {"strain_%": [-2.0, -1.0, 0.0, 1.0, 2.0], "stress_GPa": [-6.97, -3.54, 0.0, 3.55, 7.05], "volume_change_per_unit_strain": 1.37, "lowest_form": {"mean_distance_from_B_to_its_3_nearest_O_Å": [1.383, 1.385, 1.387, 1.388, 1.39]}, "saddle": {"mean_distance_from_B_to_its_3_nearest_O_Å": [1.429, 1.43, 1.43, 1.43, 1.43]}, "barrier_eV": [1.416, 1.314, 1.214, 1.112, 1.002]}, "uniaxial_stress_along_[1 0 0]": {"strain_%": [-1.0, 0.0, 1.0], "stress_GPa": [-1.54, 0.0, 1.56], "volume_change_per_unit_strain": 0.38, "lowest_form": {"mean_distance_from_B_to_its_3_nearest_O_Å": [1.385, 1.387, 1.388]}, "saddle": {"mean_distance_from_B_to_its_3_nearest_O_Å": [1.429, 1.43, 1.432]}, "barrier_eV": [1.273, 1.214, 1.154]}}, "run_times": ["r²SCAN relaxation and search for lower states of the perfect supercell, in the DFT code (170 atoms): 139 s on 8 vCPUs (AMD EPYC).", "r²SCAN relaxation and search for lower states, in the DFT code (171 atoms): 238 s on 8 vCPUs (Intel Xeon).", "r²SCAN relaxations and searches for lower states under strain of the perfect supercell, in the DFT code, 3 runs (170 atoms): 254 to 506 s each on 8 vCPUs (AMD EPYC).", "r²SCAN relaxations and searches for lower states under strain, in the DFT code (171 atoms): 1,025 s on 8 vCPUs (AMD EPYC).", "r²SCAN saddle search and search for lower states, in the DFT code (171 atoms): 885 s on 8 vCPUs (Intel Xeon).", "r²SCAN saddle searches and searches for lower states under strain, in the DFT code (171 atoms): 1,524 s on 8 vCPUs (AMD EPYC).", "HSE06 relaxation and search for lower states of the perfect supercell, in the DFT code (170 atoms): 29 s on one H200.", "HSE06 relaxation and search for lower states, in the DFT code (171 atoms): 35 s on one H200.", "HSE06 saddle search and search for lower states, in the DFT code (171 atoms): 36 s on one H200.", "PBEsol relaxation and search for lower states of the perfect supercell, in the DFT code (170 atoms): 99 s on 8 vCPUs (AMD EPYC).", "PBEsol relaxation and search for lower states, in the DFT code (171 atoms): 161 s on 8 vCPUs (AMD EPYC).", "PBEsol saddle search and search for lower states, in the DFT code (171 atoms): 178 s on 8 vCPUs (AMD EPYC)."]}